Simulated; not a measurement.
{"formula": "BaMg2CoGa", "space_group": "P4/mmm", "property": "magnetic ground state among collinear orders", "method": {"name": "r²SCAN", "program": "dft", "known_error": "On metals of V to Ni other than oxides and halides in our tests, it told rightly whether a magnet has a net moment or is an antiferromagnet in 82 of 96, made strong magnets' net moments 14% too large on average, and gave moments to 13 of 22 that have no magnetic order. Its competing phases and elements may have used any of our builds. Put on one zero, their energies agreed within 0.13 meV per atom in nine of ten, but about one magnetic run in fifty ended in another state."}, "notes": ["The moments are spins alone, and a site's is that within a sphere whose radius is about 0.4 of its atom's shortest bond.", "r²SCAN puts the magnetic metals Cr, Fe and Co too low in energy beside many of their compounds, so one that has been made can seem unstable, most of all where that element is among its competing phases.", "Plain r²SCAN's moments in the antiferromagnetic metals that we tested were about right where the measured ones are large, but 1 to 2 μB too high where those are about 2 μB or less. Plain r²SCAN also gives moments, small or large, to many metals that have no magnetic order."], "caution": "Some of these results are doubtful; see the notes after them.", "values": {"magnetic_order": "antiferromagnetic", "kind_of_order_is_decided_in_this_method": true, "net_moment_μB_per_formula_unit": 0.0, "site_moments_μB": {"Co": [1.18, -1.18]}, "list_of_orders": [{"order": "the ground state's order (spins opposed in all of the Co–Co pairs at 4.71 Å and all at 4.98 Å)", "energy_meV_per_magnetic_atom": -59}, {"order": "spins opposed in all of the Co–Co pairs at 4.71 Å and half at 4.98 Å", "energy_meV_per_magnetic_atom": -29}, {"order": "spins opposed in all of the Co–Co pairs at 4.71 Å and none at 4.98 Å", "energy_meV_per_magnetic_atom": -26}, {"order": "spins opposed in none of the Co–Co pairs at 4.71 Å and all at 4.98 Å (0.8 μB on Co)", "energy_meV_per_magnetic_atom": -12.8}, {"order": "parallel spins (0.1 μB on Co)", "energy_meV_per_magnetic_atom": 0}]}, "structure": {"cell": {"a": 5.005, "c": 4.737}, "sites": [["Ba", "1a", 0, 0, 0], ["Mg", "2e", 0, 0.5, 0.5], ["Co", "1d", 0.5, 0.5, 0.5], ["Ga", "1c", 0.5, 0.5, 0]], "relaxed_in": "r²SCAN", "starting_structure": "a calculated one from the Alexandria database"}, "ground_state": {"method": "r²SCAN", "program": "dft", "energy_above_hull_meV_per_atom": 140}, "notes_on_the_results": {"notes": ["By their coarse meshes of k-points, the list's energies can be several meV off.", "Spins are opposed in all of the Co–Co pairs at 4.74 Å and in all at 5.01 Å. The spins form alternating (111) layers, 2.8 Å apart. Only some starts reach its moments, and DFT often gives such a metal moments that the real one lacks, so this one's may not be real.", "This is the lowest state found from eight collinear starts. The list's distances and energies, per Co, are from rougher runs with fewer k-points, on the structure relaxed from parallel spins. With the two compared states relaxed and with the full k-points, this state lies 62 meV per Co below parallel spins. The list leaves out further states, from +1.0 up."]}}